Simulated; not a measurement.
{"formula": "CeLu3Ru3", "space_group": "R3m", "property": "electric field gradients and quadrupole couplings", "method": {"name": "r²SCAN", "program": "dft", "known_error": "In our tests on 74 crystals, 83 quadrupole couplings of various elements lay typically 10% from the measured ones, and within 25% four times in five, though small ones can be far off."}, "notes": ["The gradients are for atoms at rest. Vzz is the tensor's principal value of largest size. A coupling is the size of eQVzz/h, for the isotope's tabulated quadrupole moment Q (Stone, IAEA, INDC(NDS)-0833, 2021).", "Spin–orbit coupling is left out, which can move the gradients at and beside Ce and Lu. In our tests it moved some heavy elements' by next to nothing, and Bi's in Bi₂Se₃ by over half.", "The remaining notes are on the crystal's structure and ground state.", "r²SCAN leaves the 4f electron of trivalent Ce at the Fermi level, which can make an insulator a metal. A partly filled 4f shell has several states in r²SCAN, and a calculation can end in one that is up to 0.1 eV per atom above the lowest."], "caution": "Some of these results are doubtful; see the notes after them.", "structure": {"cell": {"a": 9.256, "c": 5.855}, "sites": [["Ce", "3a", 0, 0, 0], ["Lu", "9b", 0.1367, 0.8633, 0.4637], ["Ru", "9b", 0.157, 0.843, 0.9467]], "relaxed_in": "r²SCAN", "starting_structure": "a guess, made by putting other elements into another crystal's structure, and relaxing or resizing it with learned potentials"}, "values": {"sites": {"Ce": {"Vzz_1e21_V_per_m2": null}, "Lu": {"Vzz_1e21_V_per_m2": 20.9, "asymmetry": 0.42, "Vzz_axis": "at 76° to its shortest bond (to Ru)", "isotope": "175Lu", "quadrupole_coupling_size_MHz": 1766, "highest_NQR_line_MHz": 371}, "Ru": {"Vzz_1e21_V_per_m2": 13.1, "asymmetry": 0.23, "isotope": "101Ru", "quadrupole_coupling_size_MHz": 146, "highest_NQR_line_MHz": 43.3}}}, "ground_state": {"method": "r²SCAN", "program": "dft", "energy_above_hull_meV_per_atom": 0, "magnetic_order": "none"}, "notes_on_the_results": {"notes": ["In 10²¹ V/m², Vzz comes out as −16.6 (asymmetry 0.00) at Ce. That isn't given as a value, since the f shell may be partly filled, and this calculation can't be relied on for which of its orbitals are filled.", "At Ru, a coarser mesh of k-points may change the gradient by up to a quarter, or by 0.04 × 10²¹ V/m² where it is small."]}, "run_times": {"this_property": ["r²SCAN single point with electric field gradients (7 atoms, 15×15×15 k-mesh): 2.5 min on 16 vCPUs (Intel Xeon).", "r²SCAN single point with electric field gradients (7 atoms, 11×11×11 k-mesh): 5.0 min on 4 vCPUs (Intel Xeon).", "Together these used 59 vCPU-minutes."]}}